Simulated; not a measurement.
{"formula": "Bi4V2O11", "space_group": "Cm", "property": "refractive index and optical absorption", "method": {"name": "r²SCAN by independent particles, moved to HSE06's gap, without excitons, local fields, phonons or spin–orbit coupling", "program": "dft", "known_error": "In our tests on 54 crystals with direct gaps over 1.2 eV, it missed the refractive index measured below the gap by 3% on average, while Abbe numbers were about a quarter too high, and absorption near the edge was often only half the measured."}, "notes": ["If p, d or f levels of Bi form a band edge, spin–orbit coupling mixes them, which can brighten a weak or forbidden transition, though not one that parity forbids, and can shrink the spread between polarisations.", "The onsets share the error of HSE06's gap. In our tests on 25 oxides of early transition metals to which it gave 2 to 4 eV, HSE06 missed the measured gap, mostly an edge of absorption, by 0.4 eV on average, and was usually too wide.", "The remaining notes are on the crystal's structure and ground state.", "With spin–orbit coupling a gap in r²SCAN is usually too narrow, so it needn't be nearer the real one than the gap without."], "caution": "Some of these results are doubtful; see the notes after them.", "values": {"refractive_index_at_long_wavelengths": 2.25, "electronic_permittivity": 5.04, "refractive_index_at_589_nm": 2.33, "refractive_index_at_589_nm_by_polarisation": {"at 50° from a": 2.32, "along b": 2.33, "at 39° from c": 2.34}, "birefringence_at_long_wavelengths": 0.012, "birefringence_at_589_nm": 0.014, "abbe_number": 20, "onset_of_direct_absorption_at_1_per_μm_eV": 3.83, "onset_above_band_gap_eV": 0.14, "onset_of_direct_absorption_at_10_per_μm_eV": 4.23, "direct_absorption_at_589_nm_per_μm": 0, "efficiency_of_an_ideal_solar_cell_0.5_μm_thick_by_direct_absorption_percent": 0.2}, "measured": ["Measured on Bi2VO5.5 (alloy): refractive index 2.42 (visible range, exact wavelength not stated; sol-gel film annealed at 650 C, spectroscopic ellipsometry).", "Measured on Bi2VO5.5 (alloy): refractive index 2.4 (film, at 532 nm)."], "structure": {"cell": {"a": 6.054, "b": 14.491, "c": 5.967, "beta": 101.22}, "sites": [["Bi", "4b", 0, 0.1653, 0], ["Bi", "4b", -0.0071, 0.3308, 0.5028], ["V", "2a", 0.4486, 0, 1.0067], ["V", "2a", 0.9811, 0, 0.5337], ["O", "2a", 0.0846, 0, 0.2999], ["O", "2a", 0.2053, 0, 0.7801], ["O", "2a", 0.6775, 0, 0.899], ["O", "4b", 0.2113, 0.2482, 0.8309], ["O", "4b", 0.1438, 0.234, 0.3171], ["O", "4b", 0.3372, 0.3993, 0.5449], ["O", "4b", 0.4376, 0.0995, 0.1566]], "relaxed_in": "r²SCAN", "starting_structure": "a calculated one from the Materials Project"}, "ground_state": {"method": "r²SCAN", "program": "dft", "energy_above_hull_meV_per_atom": 39, "magnetic_order": "none"}, "notes_on_the_results": {"notes": ["Every transition is moved up by 0.90 eV, which makes the least direct gap 3.75 eV, as in HSE06. The band gap in HSE06 is 3.69 eV, and without phonons nothing is absorbed between the two.", "The transition across r²SCAN's least direct gap, at Γ, is weak: its Kane energy 2|p|²/m is 0.10 eV, as a mean over polarisations. The first transition at that point whose mean Kane energy is 1 eV or more lies 2.01 eV higher.", "Some polarisation reaches 1 per μm at 3.77 eV, and at 3.97 eV all of them do, a spread of 0.20 eV. The first polarisation lies at 47° from a and the last nearly perpendicular to the ab plane, 34° apart.", "Up to 11 eV, the mean ε₂, smoothed, has a peak of 7.3 at 8.1 eV.", "Spin–orbit coupling, which is left out, narrows the least direct gap by 0.32 eV, and may move the onsets by as much.", "The remaining notes are on the crystal's structure and ground state.", "The crystal's relaxation moved far from the starting structure.", "Such an estimate is often off by about 10 meV per atom. The estimate rests on a structure that a learned potential relaxed, and DFT didn't.", "Another structure of this formula, one from the Materials Project in space group P2_1/c, lies 34 meV per atom below the crystal.", "Without spin–orbit coupling, a wide gap in r²SCAN of an oxide of Bi is typically within about 10% of the measured edge of absorption."]}, "run_times": {"this_property": ["HSE06 single point with band energies (17 atoms, 36 k-points, bands at 4 k-points): 51 s on 16 vCPUs (AMD EPYC).", "r²SCAN single point with independent-particle optics, 2 runs (17 atoms, 60 k-points): 36 s (1 k-point for the optics, 38 empty bands) and 9.5 min (64 empty bands) on 4 vCPUs (AMD EPYC).", "Together these used 54 vCPU-minutes."]}}